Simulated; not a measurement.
{"property": "core-level binding energies and their shifts (XPS)", "surface": "bare Ir(111)", "species": "CF3 (trifluoromethyl radical), adsorbed whole. Its C is bonded to 1 Ir of the surface.", "structure_from": "r²SCAN+rVV10 in our DFT code relaxed it, after a search with a learned potential. It's the lowest structure found in which the adsorbate stays whole, and its reactions, which may lead lower, weren't searched for. In that functional it lies at -2.45 eV from the clean slab and the free adsorbate.", "series": ["Core levels after adsorption of CFx on bare Ir(111), changing the number of F", "Core levels after adsorption of CF3 on the close-packed faces of bare metals, changing the metal"], "slab": "The slab was cut from the bulk crystal, with 4 atomic layers. The lowest 2 are held at the bulk's places. Here its cell has 64 Ir, C and 3 F in all, on 1.02 nm², which makes 0.98 of the added species per nm².", "definition": "A binding energy is the energy that takes one electron out of that atom's core shell, with the other electrons relaxed and the nuclei held, as in the main line of an X-ray photoelectron spectrum (XPS). It counts from the Fermi level. For a shift from a gas, the clean face's work function is added. A shift is this line less the other, so that a positive one is a higher binding energy. Its initial-state part is the change in the depth of the shell's Kohn–Sham level without a hole, and its final-state part is the rest, which is negative where the hole is better screened. Satellites, multiplets and vibrations are left out.", "method": "Plane-wave PAW DFT in VASP 6.6.1, in r²SCAN, RPBE and PBEsol, all on that one structure, with a cutoff of 450 eV, real-space projectors, Gaussian smearing of 0.15 eV, a shifted 3×3 mesh, and the Coulomb kernel cut off across the vacuum. The PAW files are Ir, C and F. Each energy is the difference of two self-consistent total energies, with and without the hole (ΔSCF). The hole is spherical and has no spin, and the rest of the core is frozen. The runs have no spin. The electron goes to the Fermi level. Our own classical correction, for a charge and its mirror image with the calculated dipole, takes out the repulsion of the hole's periodic images. Charges are Bader's, from critic2, and count the hole's own. They're only a rough guide to a shift, since a hole makes its atom's basin swell, and the border between two atoms of one element moves easily. So a species' gain of Bader electrons overstates what the hole draws from the slab, most of all where its atom is bonded to the surface. A bond here is a distance within about 0.4 Å of the sum of two covalent radii.", "scale": "The calculation gives only differences, so each functional is made to match one measured line of each element, which no shift depends on: C 1s at 290.84 eV in CH4 gas (as given by Wang and Chong, 2025); F 1s at 694.31 eV in HF gas (as given by Beach, 1985); Ir 4f7/2 at 60.8 eV from the Fermi level in iridium (as given by the X-Ray Data Booklet).", "known_errors": "Our lab check was on faces of metals, clean and with atoms or small molecules. r²SCAN missed 19 measured shifts of the substrate's own top atoms by 0.07 eV on average, or 20% of their mean size (RPBE by 0.06 eV and PBEsol by 0.06 eV), and by 0.1 at most, and had the right sign in 15 of the 15 of 0.2 eV or more. It missed 34 binding energies by 0.20 eV on average, or 0.05% (RPBE by 0.26 eV and PBEsol by 0.27 eV), and by 0.7 at most. In a change of those from one species or surface to another it missed by 0.29 eV, or 23% of the changes' mean size. That met our own marks. It had no case like this one, with such a species on this sort of substrate, so these values' errors may be larger. On the molecules by which we chose the PAW files, r²SCAN's shifts differed on average from those of all-electron PySCF, whose whole core relaxes, by 0.05 eV for C (1%; 10 molecules; 0.03 eV in the final-state part alone) and 0.03 eV for F (3%; 8 molecules; 0.01 eV in the final-state part alone). No all-electron calculation has tested the frozen core of Ir. In tests on Al, Cu or Ru, a line moved by 0.02 eV on average and 0.07 at most with the holes twice as far apart, at the same coverage (6 holes, in PBEsol); by 0.01 eV on average and 0.02 at most with a finer k-mesh (6 holes, in PBEsol); by 0.04 eV on average and 0.14 at most with a cutoff of 600 eV and exact projectors (6 holes, in r²SCAN). At the top of a tall species the holes' distance moved one by 0.11 eV. No thicker slab of a metal was tested. No shift of a surface species from a free molecule was checked against measurements, and such a one also has the error of the face's vacuum level. The lines are for this coverage, and include the field of the species in the other cells. In three PBEsol tests outside metals, a quarter of the coverage moved a line by 0.14 to 0.37 eV, or 14 to 27% of the species' change to the vacuum level. A line also depends on its structure: bonds 0.02 Å shorter moved one molecule's Hf 4f by 0.22 eV.", "substrate": {"about": "Its own lines are of a hole in a supercell of 64 atoms of the bulk crystal, at the slab's calculated lattice. The scales' crystals have lattices of their own, so even a pure metal's line can differ a little from the one that sets its scale.", "binding_energy_eV": {"Ir 4f7/2": {"r²SCAN": 60.81, "RPBE": 60.81, "PBEsol": 60.81}}, "clean_face's_work_function_eV": {"r²SCAN": 5.56, "RPBE": 5.35, "PBEsol": 5.64}, "work_function_with_the_species_in_r²SCAN_eV": 5.98}, "lines": [{"line": "C 1s", "atom": "C1", "which_is": "C in CF3, bonded to 3 F, and to Ir of the surface", "atoms_like_it_with_itself": 1, "bond_lengths_ang": {"F": [1.36, 1.36, 1.36], "surface Ir": [2.06]}, "height_over_the_clean_face's_outermost_heavy_atom_ang": 2.2, "binding_energy_eV": {"r²SCAN": 289.28, "RPBE": 289.14, "PBEsol": 289.25}, "shifts": [{"from": "free CH4's C bonded to 4 H", "eV": {"r²SCAN": 4.0, "RPBE": 3.66, "PBEsol": 4.05}, "initial-state_part_in_r²SCAN_eV": 7.32, "final-state_part_in_r²SCAN_eV": -3.32}], "in_r²SCAN": {"bader_charge_without_and_with_the_hole_e": [1.69, 0.89], "species'_gain_of_bader_electrons_with_the_hole": 0.68, "correction_for_the_hole's_images_already_included_eV": -0.03}}, {"line": "F 1s", "atom": "F2", "which_is": "F in CF3, bonded to C", "atoms_like_it_with_itself": 3, "bond_lengths_ang": {"C": [1.36]}, "height_over_the_clean_face's_outermost_heavy_atom_ang": 2.7, "binding_energy_eV": {"r²SCAN": 685.55, "RPBE": 685.55, "PBEsol": 685.57}, "shifts": [{"from": "free HF's F bonded to H", "eV": {"r²SCAN": -3.2, "RPBE": -3.41, "PBEsol": -3.1}, "initial-state_part_in_r²SCAN_eV": 0.92, "final-state_part_in_r²SCAN_eV": -4.12}], "in_r²SCAN": {"bader_charge_without_and_with_the_hole_e": [-0.67, 0.03], "species'_gain_of_bader_electrons_with_the_hole": 0.44, "correction_for_the_hole's_images_already_included_eV": -0.08}}, {"line": "Ir 4f7/2", "atom": "Ir3", "which_is": "surface Ir bonded to 9 Ir, and to C of the species", "atoms_like_it_with_itself": 1, "bond_lengths_ang": {"Ir": "2.73 to 2.78", "species C": [2.06]}, "height_over_the_clean_face's_outermost_heavy_atom_ang": 0.1, "binding_energy_eV": {"r²SCAN": 60.59, "RPBE": 60.57, "PBEsol": 60.57}, "shifts": [{"from": "the substrate's own line", "eV": {"r²SCAN": -0.22, "RPBE": -0.23, "PBEsol": -0.24}, "initial-state_part_in_r²SCAN_eV": -0.44, "final-state_part_in_r²SCAN_eV": 0.22}], "in_r²SCAN": {"bader_charge_without_and_with_the_hole_e": [0.07, -0.1], "correction_for_the_hole's_images_already_included_eV": 0.0}}], "agreement_of_the_functionals": {"shifts_whose_sign_they_agree_on": 3, "shifts_whose_sign_they_disagree_on": 0, "their_mean_span": "0.24 eV, or 10% of the shifts' mean size"}, "clean_face's_top_atoms'_binding_energies_in_r²SCAN_eV": ["Ir bonded to 9 Ir, 0.0 Å deep: 60.34", "Ir bonded to 12 Ir, 2.2 Å deep: 60.96"], "structure": {"about": "In Å, with z along the outward normal. The atoms with lines are numbered, and the rest of the species and the slab's nearest atoms follow.", "cell_ang": [[10.844, 0.0, 0.0], [-5.422, 9.391, 0.0], [0.0, 0.0, 20.0]], "atoms": ["C1 0.00 0.00 0.00", "F2 1.25 0.03 0.54", "Ir3 0.01 0.00 -2.06", "F -0.60 -1.10 0.53", "F -0.65 1.07 0.54", "Ir -1.36 -2.36 -2.21", "Ir -2.72 0.00 -2.21", "Ir 1.37 -2.36 -2.21", "Ir -1.35 2.36 -2.20", "Ir 2.73 0.00 -2.21", "Ir 1.37 2.36 -2.21", "Ir 0.01 -1.55 -4.36", "Ir 1.35 0.78 -4.36", "Ir -1.34 0.78 -4.36"]}, "run_times": ["the ground state of a slab in VASP, in PBEsol and then RPBE and then r²SCAN (68 atoms): 1,816 s on 16 vCPUs (AMD EPYC).", "a core hole of a slab in VASP, in PBEsol and then RPBE and then r²SCAN, 3 runs (68 atoms): 1,225 to 1,681 s each on 16 vCPUs (AMD EPYC, Intel Xeon)."]}